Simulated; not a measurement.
{"formula": "In2SnBr6", "space_group": "R3", "property": "band gap", "method": {"name": "HSE06, without phonons or spin–orbit coupling, but for the values that name the coupling", "program": "dft", "known_error": "In our tests on 31 oxides and halides of Zn, Cd, Ga, In, Ge, Sn or Sb, HSE06's gap was nearly always narrower than the measured one, by 0.55 eV on average."}, "notes": ["HSE06's band edges were sought on its k-mesh, at points where the ground state's bands lie at or near their edges, and where its own levels pointed to a narrower gap. So a place that symmetry doesn't fix is usually taken from those bands, and is only rough.", "The change that spin–orbit coupling makes to the gap is from HSE06 made self-consistent with it.", "Coordinates of k are in the reciprocal axes of the conventional cell."], "structure": {"cell": {"a": 7.441, "c": 18.257}, "sites": [["In", "3a", 0, 0, 0], ["In", "3a", 0, 0, 0.2746], ["Sn", "3a", 0, 0, 0.4766], ["Br", "9b", 0.0155, 0.4445, 0.039], ["Br", "9b", 0.0831, 0.7504, 0.8666]], "relaxed_in": "r²SCAN+rVV10", "starting_structure": "a calculated one from the Alexandria database"}, "values": {"band_gap_eV": 2.69, "gap_type": "indirect", "valence_top_at": "near k = (0.11, 0.12, 1.5)", "conduction_bottom_at": "Γ", "least_direct_gap_eV": 3.22, "least_direct_gap_at": "Γ", "band_gap_with_spin_orbit_eV": 2.67, "least_direct_gap_with_spin_orbit_eV": 3.2}, "ground_state": {"method": "r²SCAN+rVV10", "program": "dft", "energy_above_hull_meV_per_atom": 30, "band_gap_eV": 2.17, "band_gap_with_spin_orbit_eV": 2.15, "magnetic_order": "none"}, "run_times": {"this_property": ["HSE06 single point with band energies, 2 runs (9 atoms): 16 s (16 k-points, bands at 1 k-point) and 25 s (3×3×3 k-mesh, bands at 4 k-points) on 16 vCPUs (AMD EPYC).", "HSE06+SOC single point with band energies (9 atoms, 16 k-points, bands at 1 k-point): 2.0 min on 16 vCPUs (Intel Xeon).", "Together these used 43 vCPU-minutes."]}}